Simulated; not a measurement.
{"formula": "C12H16Br2N4NiO4", "space_group": "P2_1/c", "property": "refractive index and optical absorption", "method": {"name": "r²SCAN+rVV10 by independent particles, moved to HSE06's gap, without excitons, local fields, phonons or spin–orbit coupling", "program": "dft", "known_error": "We have no test on magnets, and in our tests on 54 other crystals with direct gaps over 1.2 eV, it missed the refractive index measured below the gap by 3% on average."}, "notes": ["In a magnet one shift for all transitions is crude, and those within an ion's own shell, which colour many such crystals, are missing.", "The onsets share the error of HSE06's gap. In our tests on 44 magnetic insulators of 3d metals, HSE06 missed the measured gap, mostly an edge of absorption, by 0.7 eV on average, and was usually too wide.", "Coordinates of k are in the reciprocal axes of the conventional cell.", "The remaining notes are on the crystal's structure and ground state.", "Without a U, the gap in r²SCAN+rVV10 of a compound with moments on an open d shell can be several times too narrow.", "r²SCAN+rVV10 can choose the wrong magnetic order, or give one to a crystal that really has none."], "caution": "The crystal's structure or ground state is in some doubt; see the notes after the results.", "structure": {"cell": {"a": 6.303, "b": 10.148, "c": 13.466, "beta": 111.08}, "sites": [["N", "4e", 0.2117, 0.1448, 0.0772], ["N", "4e", 0.2634, 0.6351, 0.9991], ["H", "4e", 0.0011, -0.0052, 0.8001], ["H", "4e", 0.1066, 0.1305, 0.853], ["H", "4e", 0.1374, 0.0401, 0.6364], ["H", "4e", 0.2058, 0.5526, 0.9546], ["H", "4e", 0.2542, 0.7255, 0.2723], ["H", "4e", 0.4317, 0.6396, 0.0458], ["H", "4e", 0.4468, 0.5613, 0.7649], ["H", "4e", 0.488, 0.5409, 0.3793], ["Ni", "2a", 0, 0, 0], ["C", "4e", 0.1073, 0.2404, 0.5789], ["C", "4e", 0.1395, 0.7428, 0.9894], ["C", "4e", 0.2241, 0.1322, 0.6355], ["C", "4e", 0.4356, 0.1344, 0.1281], ["C", "4e", 0.4357, 0.7382, 0.3137], ["C", "4e", 0.4564, 0.144, 0.6907], ["O", "4e", 0.0938, 0.0369, 0.8673], ["O", "4e", 0.2223, 0.6532, 0.5378], ["Br", "4e", 0.1717, 0.1396, 0.3444]], "relaxed_in": "r²SCAN+rVV10", "starting_structure": "a measured one from the Crystallography Open Database"}, "values": {"refractive_index_at_long_wavelengths": 1.73, "electronic_permittivity": 2.99, "refractive_index_at_589_nm": 1.76, "refractive_index_at_589_nm_by_polarisation": {"at 13° from c": 1.57, "along b": 1.85, "at 34° from a": 1.86}, "birefringence_at_long_wavelengths": 0.265, "birefringence_at_589_nm": 0.29, "abbe_number": 31, "onset_of_direct_absorption_at_1_per_μm_eV": 4.54, "onset_above_band_gap_eV": 0.6, "onset_of_direct_absorption_at_10_per_μm_eV": 5.1, "direct_absorption_at_589_nm_per_μm": 0, "efficiency_of_an_ideal_solar_cell_0.5_μm_thick_by_direct_absorption_percent": 0.0}, "ground_state": {"method": "r²SCAN+rVV10", "program": "dft", "energy_above_hull_meV_per_atom": 144, "magnetic_order": "ferromagnetic", "kind_of_order_is_decided_in_this_method": false}, "notes_on_the_results": {"notes": ["Every transition is moved up by 1.62 eV, which makes the least direct gap 3.97 eV, as in HSE06. The band gap in HSE06 is 3.94 eV, and without phonons nothing is absorbed between the two.", "The transition across r²SCAN+rVV10's least direct gap, at the zone-boundary point k = (0.5, 0.5, 0), is forbidden or nearly so: its Kane energy 2|p|²/m is under 0.01 eV. The first transition at that point whose mean Kane energy is 1 eV or more lies 1.60 eV higher.", "Direct absorption that is under 1 per μm, but can still matter in a thick piece, begins at the least direct gap of 3.97 eV.", "Some polarisation reaches 1 per μm at 4.39 eV, and at 4.99 eV all of them do, a spread of 0.61 eV. The first polarisation lies along b and the last at 28° from a, 90° apart. In between, the strongest absorption falls back to 1.7 per μm, at 4.48 eV.", "Up to 11 eV, the mean ε₂, smoothed by 0.1 eV, has 5 peaks, of which the lowest in energy and the most prominent are 0.50 at 4.7 eV, 4.4 at 6.1 eV, 3.5 at 7.0 eV and 2.0 at 7.8 eV.", "The remaining notes are on the crystal's structure and ground state.", "Its volume ends 6% smaller than in the measured structure from which it began. The calculation leaves out thermal and zero-point expansion.", "The magnetic order is undecided, since the lowest states are too close to rank with confidence."]}, "run_times": {"this_property": ["HSE06 single point with band energies (78 atoms, 12 k-points, bands at 6 k-points, spin-polarised): 56 s on 32 vCPUs (AMD EPYC).", "r²SCAN+rVV10 single point with independent-particle optics (78 atoms, 48 k-points, 12-point k-mesh for the optics, 344 bands, k·p interpolation between the k-points, spin-polarised): 70 s on 16 vCPUs (AMD EPYC).", "r²SCAN+rVV10 single point with independent-particle optics (78 atoms, 48 k-points, 1 k-point for the optics, 112 empty bands, spin-polarised): 1.8 min on 16 vCPUs (AMD EPYC).", "Together these used 78 vCPU-minutes."]}}